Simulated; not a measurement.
{"formula": "C14H8ClCrHgNO3", "space_group": "P2_1", "property": "spin–orbit splittings at the band edges", "method": {"name": "r²SCAN with spin–orbit coupling", "program": "dft", "known_error": "In our tests on 11 semiconductors with no atom heavier than tellurium, r²SCAN's split-off energies were typically 5% under the measured ones (in Carrier and Wei, arXiv:cond-mat/0403409), while its gaps are usually too narrow, and its spin splittings have had only one test against measurement (Sakano et al., arXiv:1205.3005)."}, "notes": ["The bands, and so the gap, were made self-consistent with spin–orbit coupling, with no atom moved.", "Coordinates of k are in the reciprocal axes of the conventional cell.", "The remaining notes are on the crystal's structure and ground state.", "In a crystal of molecules, the gap in r²SCAN+rVV10 was typically 35 to 45% narrower than by G₀W₀ in our tests."], "values": {"r²SCAN_gap_without_the_coupling_eV": 2.5, "r²SCAN_gap_with_the_coupling_eV": 2.49, "valence_top_at": "near k = (0.5, 0.42, −0.17)", "conduction_bottom_at": "near k = (0, 0, 0.46)", "valence_spin_splitting_meV": 6, "valence_spin_splitting_coefficient_α_eV_Å": 0.1, "conduction_spin_splitting_meV": 1, "conduction_spin_splitting_coefficient_α_eV_Å": "under 0.05"}, "structure": {"cell": {"a": 7.392, "b": 7.179, "c": 12.939, "beta": 98.91}, "sites": [["N", "2a", 0.0373, -0.0061, 0.2668], ["H", "2a", 0.0941, 0.3375, 0.0184], ["H", "2a", 0.2068, 0.3856, 0.7038], ["H", "2a", 0.2019, 0.9881, 0.0386], ["H", "2a", 0.2174, 0.892, 0.6608], ["H", "2a", 0.307, 0.2828, 0.8886], ["H", "2a", 0.2842, 0.7799, 0.8454], ["H", "2a", 0.4337, 0.1094, 0.0927], ["H", "2a", 0.4428, 0.8321, 0.5406], ["Cr", "2a", 0.3885, 0.4265, 0.2388], ["Hg", "2a", 0.1658, 0.1491, 0.4406], ["C", "2a", 0.0575, 0.3805, 0.9376], ["C", "2a", 0.1211, 0.4077, 0.7638], ["C", "2a", 0.1094, 0.9668, 0.0946], ["C", "2a", 0.1417, 0.4623, 0.2154], ["C", "2a", 0.1529, 0.0243, 0.1987], ["C", "2a", 0.1759, 0.35, 0.8661], ["C", "2a", 0.327, 0.1218, 0.2398], ["C", "2a", 0.341, 0.8138, 0.6879], ["C", "2a", 0.3644, 0.1861, 0.346], ["C", "2a", 0.3785, 0.7515, 0.7914], ["C", "2a", 0.3993, 0.5592, 0.121], ["C", "2a", 0.4324, 0.6409, 0.3137], ["C", "2a", 0.4581, 0.1539, 0.1733], ["C", "2a", 0.4706, 0.7798, 0.6199], ["O", "2a", 0.0163, 0.9734, 0.8043], ["O", "2a", 0.4039, 0.648, 0.046], ["O", "2a", 0.4697, 0.7745, 0.3628], ["Cl", "2a", 0.0583, 0.6073, 0.4531]], "relaxed_in": "r²SCAN+rVV10", "starting_structure": "a measured one from the Crystallography Open Database"}, "ground_state": {"method": "r²SCAN+rVV10", "program": "dft", "energy_above_hull_meV_per_atom": 365, "magnetic_order": "none"}, "notes_on_the_results": {"notes": ["Without the coupling, neither edge is a threefold level that lies clear of the other bands, so no split-off energy is given.", "Spins at the valence edge: the band's two branches lie 6.0 meV apart. The edge lies 0.110 Å⁻¹ from the zone-boundary point k = (0.5, 0.5, 0), where time reversal makes them meet, and 5.2 meV higher than the band there. Near that point they part by 2αk, with a linear coefficient α of 0.10 eV Å along [0 1 0] and next to nothing across it. The spins keep mostly to one axis, along [0 1 0]. Their component along it makes up 100% of their squared length, with each direction of k weighted by its splitting squared. Rashba's pattern makes up 0% of the spins' squared length, with the same weights.", "Spins at the conduction edge: the band's two branches lie within 1 meV of each other. Near the zone-boundary point k = (0, 0, 0.5) they have no splitting that is linear in k, or one with a coefficient under 0.05 eV Å. The fit gives about 0.019, which is too small to be resolved here.", "The remaining notes are on the crystal's structure and ground state.", "Its volume ends 6% smaller than in the measured structure from which it began. The calculation leaves out thermal and zero-point expansion."]}, "run_times": {"this_property": ["r²SCAN single point, 2 runs (58 atoms): 16 s (18 k-points) and 63 s (60 k-points) on 16 vCPUs (Intel Xeon).", "r²SCAN single point with band energies, 3 runs (58 atoms, 18 k-points): from 11 s (bands at 10 k-points) to 57 s (bands at 67 k-points) on 16 vCPUs, summing to 1.8 min.", "r²SCAN+SOC single point with band energies (58 atoms, 18 k-points, with a search for the band edges over many further k-points): 5.9 min on 16 vCPUs (Intel Xeon).", "Together these used 2.4 vCPU-hours."]}}